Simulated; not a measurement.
{"material": "amorphous SiO₂/largely crystalline HfO₂ with an oxide layer of 50% La and 50% Sr", "family": "dipole layers between amorphous silica and largely crystalline hafnia", "design": {"dopant": "La", "codopant": "Sr", "share": 50}, "added_cations_1e14_per_cm2": {"La": 3.63, "Sr": 3.63}, "method": "Learned potentials made this structure. NEP89 quenched the two films, and PET-MAD relaxed them, and then, with every mass set to 25 u, melted the middle of the stack at 5000 K, held it at 3200 K for 4.5 ps, cooled it to 1400 K in 9 ps and then to 100 K, and relaxed it. r²SCAN at 500 eV (PAW, Γ point, dipole correction) then relaxed it for up to 12 steps, towards 0.12 eV/Å. Atoms tagged 0 stayed where the potentials put them, and those tagged 2 moved as one body. The undoped stacks' and crystalline oxides' values were calculated beforehand in the DFT code, with the same PAW files. A threshold shift is the vacuum step of a blank, which is the same stack with a layer of HfO₂, less this stack's.", "check_against_measurements": "This method missed its check: for six elements, differences between mean shifts were 0.32 V off, where 0.25 was allowed and predicting no change gives 0.44. That supports a large change's direction, and not its size. The other quantities are unchecked. Measured with Sr alone, in other stacks: the most negative of five caps of unknown dose (Kirsch et al., Applied Physics Letters, 2008), whose shifts were 0.25 to 0.6 V in size (Sivasubramani et al., VLSI Symposium 2007).", "limits": "There is no silicon channel, gate metal or fixed charge, and the layer was put at the interface by hand. The potentials have no explicit long-range electrostatics. PET-MAD's energies favour large dipoles more than r²SCAN's do, so it probably exaggerates differences between layers. The slab's free faces can set its gap. The melt's height is fixed by an assumed volume for each oxide, which the added thickness mostly repeats.", "note": "This is one small glass. Its step scatters from glass to glass by 0.6 to 1.2 V, depending on the layer, so only the mean of many is a prediction. A state's shares are as the DFT code divides it among the atoms, and another division would give other shares.", "zero_of_the_shifts": "The blank only adds HfO₂ to HfO₂, which should shift nothing, yet its vacuum step lies 0.26 ± 0.05 V from that of the stack with no layer, for an unknown cause. So the zero of these shifts is unsure by about that much, and those from the blank were mostly more negative than the measured ones.", "threshold_shift_of_all_cells_V": {"mean": -0.976, "standard_error": 0.083, "cells": 127, "mean_from_the_stack_with_no_layer": -0.716}, "r2SCAN": {"vacuum_step_hafnia_less_silica_eV": -0.763, "slab_gap_eV": 3.696, "highest_filled_state_shares": {"O": 0.94, "Si": 0.0, "Hf": 0.05, "La": 0.0, "Sr": 0.0}, "lowest_empty_state_shares": {"O": 0.44, "Si": 0.0, "Hf": 0.56, "La": 0.0, "Sr": 0.0}, "threshold_shift_V": -0.327, "largest_force_left_eV_per_angstrom": 0.142, "dopants": {"La": {"effective_coordination_number": 6.76, "oxygen_bond_angstrom": 2.513, "share_of_its_oxygens_on_Si": 0.23, "share_of_its_oxygens_on_Hf": 0.77}, "Sr": {"effective_coordination_number": 5.29, "oxygen_bond_angstrom": 2.553, "share_of_its_oxygens_on_Si": 0.29, "share_of_its_oxygens_on_Hf": 0.71}}, "Si_O_Si_bridges": 45, "oxygens_on_one_Si": 6, "O_O_bonds": 0}, "structure_from_the_learned_potentials": {"cell_angstrom": [10.5, 10.5, 30.0], "elements": "O O O Si O O Si Si O O O O O O Si O O Si Si O O O Si O O Si Si Si Si O O O Si Si O O O O O O O O O Si O Si O O O O O O Si Si Si O Si O Si O Si O O Si O Si Si O O O O O O O Hf Hf O O O Hf O O O Hf O Hf Hf O O O O Hf O Hf O O Hf O Hf O Hf O O Hf O Hf O O O O O O Hf O O O O Hf Hf Hf O O O O O Hf O Hf O O O Hf Hf Hf O O Hf O Hf O O O O O La O Sr O O La O O Sr O O O O O Sr La La Sr", "tags": "010101000100110001111001111100000010100001110011001100111000000011110011212111122111122221111111211112222122122221112211222111121211211221221121111111111111111111", "positions_angstrom": [[1.491, 1.993, 9.102], [2.385, 4.045, 10.58], [9.067, 2.102, 5.596], [4.749, 9.496, 12.162], [9.126, 8.83, 7.754], [2.909, 2.78, 12.812], [10.117, 4.784, 8.478], [3.852, 3.66, 6.765], [1.049, 8.034, 7.82], [4.497, 8.69, 10.756], [8.272, 7.332, 5.753], [5.706, 0.946, 8.323], [7.34, 2.032, 10.192], [0.31, 10.102, 9.444], [5.2, 6.271, 7.38], [8.322, 10.027, 5.558], [3.523, 3.583, 8.325], [0.62, 1.052, 10.09], [6.983, 8.262, 13.687], [2.212, 9.235, 17.48], [8.43, 6.014, 11.756], [2.605, 4.09, 5.853], [10.39, 8.672, 8.756], [3.646, 0.125, 12.649], [0.517, 3.928, 15.494], [8.538, 2.082, 11.336], [7.469, 10.013, 11.504], [3.253, 4.22, 11.942], [1.323, 4.971, 6.227], [8.034, 4.657, 5.95], [4.728, 7.453, 6.374], [4.507, 6.543, 8.827], [7.152, 0.854, 9.074], [3.943, 8.838, 6.67], [2.524, 7.15, 10.393], [4.949, 4.838, 6.675], [10.1, 4.998, 10.051], [9.481, 3.463, 7.774], [6.614, 1.457, 5.877], [8.233, 0.871, 7.855], [0.058, 4.29, 5.488], [7.478, 9.965, 9.882], [5.366, 8.551, 13.357], [3.76, 7.832, 9.545], [1.112, 4.947, 7.855], [1.286, 8.006, 6.208], [9.884, 2.002, 10.446], [3.645, 1.813, 10.489], [4.82, 10.1, 6.243], [6.773, 6.34, 7.641], [8.389, 3.226, 12.416], [9.884, 7.715, 9.973], [9.26, 3.594, 6.157], [5.319, 1.043, 6.733], [2.786, 2.87, 9.539], [7.791, 8.631, 12.276], [2.944, 1.375, 11.901], [9.29, 6.03, 7.838], [9.034, 8.709, 6.129], [0.013, 8.662, 5.48], [8.076, 6.075, 6.757], [2.578, 8.879, 5.819], [1.52, 6.485, 5.73], [8.101, 0.973, 6.232], [5.991, 0.021, 11.889], [2.044, 6.954, 11.975], [9.698, 6.365, 10.883], [0.422, 6.593, 11.985], [3.565, 8.89, 8.249], [4.25, 2.17, 6.337], [10.249, 6.089, 17.415], [8.564, 0.58, 12.074], [6.948, 5.369, 23.814], [4.81, 4.408, 11.771], [4.236, 5.606, 23.914], [1.047, 5.559, 19.584], [6.7, 2.066, 17.137], [2.465, 1.426, 20.07], [4.635, 7.596, 19.047], [4.353, 1.703, 23.953], [8.26, 0.254, 23.956], [8.267, 4.421, 15.648], [6.378, 9.278, 17.302], [9.597, 8.872, 19.72], [2.603, 5.521, 12.7], [7.018, 7.296, 23.127], [1.454, 3.562, 22.344], [5.315, 7.319, 24.347], [0.034, 3.486, 23.933], [0.406, 0.107, 15.61], [9.95, 1.91, 17.715], [1.005, 7.525, 16.694], [0.951, 9.623, 19.996], [6.26, 8.994, 19.187], [8.291, 1.408, 21.624], [4.259, 10.067, 19.051], [9.611, 9.076, 23.749], [3.415, 9.721, 21.637], [2.933, 3.027, 18.908], [4.821, 2.499, 19.497], [2.73, 8.596, 19.506], [8.077, 8.054, 24.52], [8.363, 6.179, 21.983], [9.226, 5.106, 23.507], [5.743, 1.952, 22.52], [4.158, 6.331, 17.506], [2.767, 2.112, 22.872], [4.946, 5.393, 22.099], [2.16, 7.069, 20.81], [2.382, 5.018, 23.351], [3.031, 10.495, 24.113], [8.535, 9.009, 22.038], [6.438, 3.874, 22.366], [1.494, 4.194, 17.972], [5.959, 6.142, 16.737], [2.175, 6.874, 18.417], [10.31, 6.766, 23.993], [4.226, 8.932, 23.583], [9.937, 4.04, 17.221], [6.497, 4.012, 16.574], [4.684, 3.653, 24.428], [5.544, 0.013, 24.073], [8.071, 3.293, 23.412], [8.239, 10.177, 19.079], [9.901, 4.301, 19.462], [4.345, 0.899, 20.51], [2.778, 6.384, 16.019], [9.438, 1.798, 23.29], [7.662, 7.485, 19.25], [0.258, 0.348, 23.901], [4.163, 4.344, 17.637], [8.404, 5.629, 19.913], [6.88, 0.113, 22.448], [1.017, 0.454, 17.352], [10.068, 8.822, 17.7], [2.929, 7.346, 23.809], [1.74, 0.216, 22.38], [7.874, 4.655, 18.117], [1.346, 6.823, 22.602], [5.851, 8.767, 22.18], [0.438, 1.814, 21.85], [0.208, 5.157, 21.892], [0.888, 8.792, 22.716], [5.344, 3.858, 14.957], [2.729, 4.009, 15.537], [1.433, 0.836, 11.524], [8.356, 0.246, 16.488], [7.196, 6.735, 14.16], [2.258, 8.242, 12.847], [7.953, 2.059, 19.449], [7.28, 4.055, 20.643], [2.264, 4.156, 20.494], [0.172, 9.284, 13.49], [2.594, 1.762, 17.192], [6.261, 0.2, 20.455], [10.069, 6.929, 20.017], [10.375, 7.429, 15.085], [7.68, 9.141, 14.846], [9.833, 5.209, 13.818], [6.63, 4.708, 13.004], [8.032, 7.18, 16.493], [4.718, 0.476, 16.812]]}, "structure_after_r2SCAN": {"cell_angstrom": [10.5, 10.5, 30.0], "elements": "O O O Si O O Si Si O O O O O O Si O O Si Si O O O Si O O Si Si Si Si O O O Si Si O O O O O O O O O Si O Si O O O O O O Si Si Si O Si O Si O Si O O Si O Si Si O O O O O O O Hf Hf O O O Hf O O O Hf O Hf Hf O O O O Hf O Hf O O Hf O Hf O Hf O O Hf O Hf O O O O O O Hf O O O O Hf Hf Hf O O O O O Hf O Hf O O O Hf Hf Hf O O Hf O Hf O O O O O La O Sr O O La O O Sr O O O O O Sr La La Sr", "tags": "010101000100110001111001111100000010100001110011001100111000000011110011212111122111122221111111211112222122122221112211222111121211211221221121111111111111111111", "positions_angstrom": [[1.491, 1.993, 9.102], [2.341, 4.035, 10.545], [9.067, 2.102, 5.596], [4.7, 9.547, 12.172], [9.126, 8.83, 7.754], [2.886, 2.812, 12.748], [10.117, 4.784, 8.478], [3.852, 3.66, 6.765], [1.049, 8.034, 7.82], [4.485, 8.681, 10.784], [8.272, 7.332, 5.753], [5.706, 0.946, 8.323], [7.336, 1.99, 10.213], [0.352, 10.083, 9.422], [5.2, 6.271, 7.38], [8.322, 10.027, 5.558], [3.523, 3.583, 8.325], [0.637, 1.028, 10.072], [6.896, 8.155, 13.533], [2.342, 8.806, 17.173], [8.524, 5.963, 11.806], [2.605, 4.09, 5.853], [10.39, 8.672, 8.756], [3.628, 0.189, 12.672], [0.556, 3.403, 15.224], [8.549, 1.918, 11.334], [7.344, 9.9, 11.378], [3.28, 4.24, 11.856], [1.323, 4.971, 6.227], [8.034, 4.657, 5.95], [4.728, 7.453, 6.374], [4.507, 6.543, 8.827], [7.152, 0.854, 9.074], [3.943, 8.838, 6.67], [2.52, 7.156, 10.343], [4.949, 4.838, 6.675], [10.117, 4.996, 10.048], [9.481, 3.463, 7.774], [6.614, 1.457, 5.877], [8.233, 0.871, 7.855], [0.058, 4.29, 5.488], [7.404, 9.908, 9.769], [5.331, 8.792, 13.498], [3.77, 7.84, 9.543], [1.112, 4.947, 7.855], [1.286, 8.006, 6.208], [9.864, 1.918, 10.41], [3.647, 1.807, 10.462], [4.82, 10.1, 6.243], [6.773, 6.34, 7.641], [8.483, 3.037, 12.431], [9.87, 7.726, 9.976], [9.26, 3.594, 6.157], [5.319, 1.043, 6.733], [2.785, 2.863, 9.525], [7.432, 8.427, 11.991], [2.93, 1.394, 11.87], [9.29, 6.03, 7.838], [9.034, 8.709, 6.129], [0.013, 8.662, 5.48], [8.076, 6.075, 6.757], [2.578, 8.879, 5.819], [1.52, 6.485, 5.73], [8.101, 0.973, 6.232], [5.93, 0.06, 11.788], [2.1, 6.958, 11.937], [9.738, 6.368, 10.887], [0.485, 6.613, 11.939], [3.565, 8.89, 8.249], [4.25, 2.17, 6.337], [10.414, 5.607, 17.141], [8.526, 0.37, 11.966], [7.093, 4.884, 23.448], [4.823, 4.363, 11.631], [4.381, 5.121, 23.548], [1.205, 5.128, 19.279], [6.81, 1.623, 16.761], [2.612, 0.904, 19.524], [4.759, 7.164, 18.734], [4.497, 1.218, 23.587], [8.405, -0.231, 23.59], [8.102, 4.329, 15.126], [6.536, 8.763, 16.868], [9.721, 8.405, 19.394], [2.644, 5.525, 12.62], [7.162, 6.811, 22.761], [1.599, 3.077, 21.979], [5.459, 6.834, 23.981], [0.179, 3.001, 23.567], [0.524, -0.273, 15.453], [10.132, 1.464, 17.529], [1.117, 7.096, 16.413], [1.079, 9.177, 19.656], [6.416, 8.541, 18.771], [8.431, 0.932, 21.256], [4.456, 9.622, 18.589], [9.755, 8.591, 23.383], [3.557, 9.266, 21.22], [3.147, 2.603, 18.58], [4.992, 2.108, 19.306], [2.886, 8.153, 19.17], [8.221, 7.569, 24.154], [8.508, 5.694, 21.617], [9.371, 4.62, 23.142], [5.888, 1.467, 22.154], [4.284, 5.877, 17.222], [2.911, 1.627, 22.506], [5.091, 4.908, 21.733], [2.337, 6.605, 20.468], [2.527, 4.533, 22.985], [3.176, 10.01, 23.747], [8.68, 8.524, 21.672], [6.583, 3.389, 22.0], [1.657, 3.735, 17.659], [6.116, 5.676, 16.584], [2.306, 6.441, 18.097], [10.454, 6.28, 23.627], [4.37, 8.448, 23.217], [10.159, 3.546, 17.012], [6.568, 3.606, 16.263], [4.828, 3.168, 24.062], [5.689, -0.472, 23.708], [8.216, 2.808, 23.046], [8.336, 9.683, 18.709], [10.08, 3.864, 19.2], [4.487, 0.396, 20.089], [2.932, 5.936, 15.729], [9.582, 1.313, 22.924], [7.791, 6.985, 18.865], [0.403, -0.137, 23.535], [4.338, 3.888, 17.343], [8.556, 5.165, 19.558], [7.025, -0.372, 22.082], [1.224, 0.082, 17.166], [10.19, 8.3, 17.406], [3.074, 6.861, 23.443], [1.884, -0.269, 22.014], [8.125, 4.022, 17.726], [1.491, 6.338, 22.236], [5.996, 8.282, 21.814], [0.599, 1.32, 21.473], [0.366, 4.683, 21.537], [1.033, 8.307, 22.35], [5.341, 3.481, 14.69], [2.846, 3.546, 15.3], [1.437, 0.835, 11.5], [8.533, -0.171, 16.244], [6.786, 6.643, 13.996], [2.346, 8.244, 12.799], [7.991, 1.612, 19.08], [7.405, 3.621, 20.269], [2.424, 3.677, 20.149], [0.077, 8.998, 13.403], [2.789, 1.355, 16.794], [6.383, -0.29, 20.092], [10.215, 6.483, 19.725], [10.458, 6.977, 14.823], [8.01, 8.854, 14.458], [10.073, 4.75, 13.53], [6.678, 4.564, 12.922], [8.172, 6.714, 16.123], [4.791, -0.169, 16.213]]}, "run_times": ["melt and quench of 2 cells with the learned potential PET-MAD, 64 runs (162 atoms): 2,197 to 5,242 s each on 4 vCPUs (AMD EPYC, Intel Xeon).", "r²SCAN relaxation, 128 runs (162 atoms): 117 to 1,333 s each on 16 vCPUs (AMD EPYC, Intel Xeon).", "HSE06 single point, 4 runs (162 atoms): 443 to 691 s each on 16 vCPUs (AMD EPYC)."]}